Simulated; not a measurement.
{"formula": "BaAg2IrF8", "space_group": "P2/m", "property": "band gap", "method": {"name": "HSE06, without phonons or spin–orbit coupling", "program": "The DFT code (and the DFT code for the ground state's spin–orbit coupling)", "known_error": "In our one test on a magnet of a 4d or 5d metal HSE06's gap was about 2 eV wider than the measured one, and in 44 magnetic insulators of 3d metals it missed by 0.7 eV on average."}, "notes": ["Whether the gap is direct is judged in the zone of the magnetic cell, which is twice as large as the crystal's primitive cell and folds its bands.", "HSE06 with spin–orbit coupling isn't set up here for magnets.", "Spin–orbit coupling, which is left out, may change this gap.", "An atomic sphere holds only a third to three quarters of a 4d or 5d ion's spin.", "The remaining notes are on the crystal's structure and ground state.", "The ground state's two gaps alone don't show whether spin–orbit coupling has inverted the bands.", "The magnetic orders were compared without spin–orbit coupling, which is strong on Ir, and can change which is lowest.", "r²SCAN can choose the wrong magnetic order, or give one to a crystal that really has none."], "structure": {"cell": {"a": 4.441, "b": 7.729, "c": 5.526, "beta": 97.59}, "sites": [["Ag", "2i", 0, 0.2521, 0], ["Ba", "1g", 0.5, 0, 0.5], ["Ir", "1h", 0.5, 0.5, 0.5], ["F", "2m", 0.0359, 0, 0.7587], ["F", "2n", 0.1223, 0.5, 0.2837], ["F", "4o", 0.4007, 0.3102, 0.7136]], "relaxed_in": "r²SCAN", "starting_structure": "a calculated one from the Alexandria database"}, "values": {"band_gap_eV": 1.66, "gap_type": "direct", "least_direct_gap_eV": 1.66, "band_gap_with_spin_orbit_eV": null, "sizes_of_the_largest_moments_within_atomic_spheres_μB": {"Ir": 0.54}}, "ground_state": {"method": "r²SCAN", "program": "The DFT code, and the DFT code for spin–orbit coupling, in r²SCAN's locally collinear form", "energy_above_hull_meV_per_atom": 67, "band_gap_eV": 0.22, "band_gap_with_spin_orbit_eV": 0.46, "magnetic_order": "antiferromagnetic"}, "notes_on_the_results": {"notes": ["The remaining notes are on the crystal's structure and ground state.", "Spin–orbit coupling takes the ground state's largest spin moment from 0.49 to 0.04 μB.", "The two runs' gaps are 0.46 eV with the coupling and 0.23 eV without it. The gap with the coupling is given as it stands, so its difference from the ground state's own gap includes the change of PAW data.", "With spin–orbit coupling, Ir's spin density can point many ways within each atom, and r²SCAN has no unique form for that. The run with it takes the locally collinear form, which follows the spin's direction at each point. The gap and Ir's spin can depend strongly on that choice, and on the code. The projected form, which is the DFT code's default and takes only the spin along one axis, tends to give narrower gaps, and the multicollinear form wider ones. None is known to be the most accurate."]}, "run_times": {"this_property": ["HSE06 single point with band energies, 2 runs (24 atoms, 24 k-points, spin-polarised): 1.9 min (bands at 5 k-points) and 2.3 min (bands at 9 k-points) on 16 vCPUs (AMD EPYC)."]}}